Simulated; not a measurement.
{"title": "PH₂C(CH₃)₃(g) → PHC(CH₃)₃* + H*, at the two atoms of one dimer (bare Si and bare Si) on otherwise H-covered Si(001)-2×1", "sort": "dissociative adsorption", "process": "epitaxy on Si from the vapour, or its doping, pretreatment or contamination", "equation": "PH₂C(CH₃)₃(g) → PHC(CH₃)₃* + H*", "surface": "H-covered Si(001)-2×1: rows of dimers, eight to a cell. Each dangling bond bears H, except at the reacting site. The site is the two atoms of one dimer (Si and Si), which are bare. What it costs to uncover a site isn't counted. In the equation, * marks a group on the surface.", "molecules": ["tert-butylphosphine"], "series": [{"series": "dissociative adsorption, as the reaction changes (crystal: Si; face: (001)-2×1; cover of the other sites: H; at the two atoms of one dimer (bare Si and bare Si))", "what_changes": "the reaction", "here": "PH₂C(CH₃)₃(g) → PHC(CH₃)₃* + H*"}, {"series": "dissociative adsorption, as the cover of the other sites changes (reaction: PH₂C(CH₃)₃(g) → PHC(CH₃)₃* + H*; crystal: Si; face: (001)-2×1; at the two atoms of one dimer (bare Si and bare Si))", "what_changes": "the cover of the other sites", "here": "H"}, {"series": "dissociative adsorption, as the crystal changes (reaction: PH₂C(CH₃)₃(g) → PHC(CH₃)₃* + H*; face: (001)-2×1; cover of the other sites: H; site: the two atoms of one dimer)", "what_changes": "the crystal", "here": "Si, at the two atoms of one dimer (bare Si and bare Si)"}, {"series": "dissociative adsorption, as the face changes (reaction: PH₂C(CH₃)₃(g) → PHC(CH₃)₃* + H*; crystal: Si; cover of the other sites: H)", "what_changes": "the face", "here": "(001)-2×1, at the two atoms of one dimer (bare Si and bare Si)"}, {"series": "dissociative adsorption, as the site changes (reaction: PH₂C(CH₃)₃(g) → PHC(CH₃)₃* + H*; crystal: Si; face: (001)-2×1; cover of the other sites: H)", "what_changes": "the site", "here": "at the two atoms of one dimer (bare Si and bare Si)"}], "method": {"slab": "The slab has 7 atomic layers, and was built at the bulk's r²SCAN+rVV10 lattice constants. Its lowest two layers are held, as is the underside's ending of H. The top's reconstruction and cover were chosen, and weren't tested against others. For this record DFT relaxed all but the 64 held atoms of the slab's 158 (Si₁₁₂H₄₆), in a periodic cell of 15.37 by 15.37 Å at 90° (2.36 nm²) that is 27.5 Å high.", "dft": "Plane-wave PAW DFT in our DFT code, with a cutoff of 510 eV (around which the plane waves fade out), the single k-point (0.25, 0.25), Gaussian smearing of 0.02 eV and a dipole correction. Each gas is one molecule in a box, at the same cutoff. Structures were converged on r²SCAN+rVV10's own forces, to 0.03 eV/Å unless a doubt says otherwise, by our optimiser, in which a learned potential only chooses the next point. Each energy is then a single point with a search for lower electronic states, magnetic ones included. The values in HSE06-D3(BJ), rev-vdW-DF2 and RPBE are such single points on r²SCAN+rVV10's structures, and not those methods' own minima or saddles. RPBE has no dispersion term, so can put a state that dispersion binds, as it does a large adsorbed molecule, far too high.", "search": "Paths were searched with the potential PET-MAD (PET-MAD-S 1.6, learned from r²SCAN without spin), with D3(BJ) added. From 2 choices of reacting atoms it relaxed 112 poses with the bonds half made, tried to climb from 16 of them to saddles, and drove the bonds from 10 other starts, and found 23 paths, repeats included. 3 of the lowest paths were then tried in DFT. The record gives one that runs downhill from the gas if there is one, and otherwise the lowest, preferring those without side reactions. Each saddle has a negative curvature in DFT, and was followed down on both sides. A lower path, or another reaction altogether, may exist. Any barrier between the gas and the path's start wasn't searched for in DFT.", "clusters": "A value “on a cluster” is the slab's in HSE06-D3(BJ), plus the named method's less HSE06-D3(BJ)'s on C4H23PSi9, which is cut from each structure around the reacting atoms, with H on its 12 cut bonds. A gas is its own cluster. Those runs are our DFT code's, all-electron and scalar-relativistic, with the functionals in x2c-TZVPPall with added diffuse functions, and with no counterpoise correction. Whatever the cluster leaves out, such as most of a molecule's binding by dispersion, stays the hybrid's. As a test of the cut, the change from r²SCAN+rVV10 to HSE06-D3(BJ) in the barrier differs by 0.01 eV between cluster and slab, or 2% of that value.", "zero_point_terms": "They are harmonic, from the vibrations of 10 atoms at and around the reacting bonds, with all the others held. Each is for r²SCAN+rVV10's own states, and needn't suit a method whose value is between others. None is given for a value whose free molecule isn't wholly among those atoms.", "warnings": "The optimiser's points go through the program's interface for dynamics, which can warn of a trajectory's energy whenever the search jumps to an unrelated structure. A real change of electronic state at a given structure shows against its single point, and is then listed as a doubt."}, "known_errors": ["This sort of step missed our check against measurements. Against 3 measured activation energies of hydrides' and HCl's sticking on Si(001) and Ge(001), with zero-point terms added and the lowest of our mechanisms for each, r²SCAN+rVV10 was off by 0.33 eV on average (98% of their mean size), and too low in each. On the same structures the error was 0.26 eV (77%) in HSE06-D3(BJ), 0.21 eV (62%) in rev-vdW-DF2, 0.19 eV (57%) in RPBE. An apparent activation energy of sticking is only a rough measure of the saddle's energy from the gas.", "In 94 random steps of this kind, a second search with two to four times the tries found a path more than 0.1 eV lower, or one with no barrier, in 6, where barriers averaged 1.0 eV. Six slower ones hadn't ended, and neither search can find a mechanism that wasn't among its routes.", "On our structures, mostly of non-metals, VASP's single points repeated 133 of r²SCAN+rVV10's barriers to 0.008 eV on average (1% of their mean size), and 159 reaction energies to 0.012 eV (1%). A finer k-mesh moved such values by under 0.01 eV on average (under 1%), and by 0.17 eV at most.", "Energies are electronic ones, extrapolated to no smearing, with no zero-point, thermal or entropy terms and no spin–orbit coupling. They hold for this slab and coverage, and the slab's size wasn't varied for this case."], "reacting_bonds": {"site_and_mechanism": "PHC(CH₃)₃ goes to a surface Si atom and H to the other", "bonds_to_form": ["P159–Si11", "H173–Si12"], "bonds_to_break": ["P159–H173"]}, "outcome": "One saddle was found on the path.", "values": [{"quantity": "barrier", "definition": "The energy of the saddle less that of the path's start.", "eV": {"r²SCAN+rVV10": 0.59, "HSE06-D3(BJ)": 0.67, "rev-vdW-DF2": 0.56, "RPBE": 0.47, "ωB97M-V on a cluster": 0.9}, "agreement": "The slab's 3 methods with dispersion span 0.11 eV, or 19% of r²SCAN+rVV10's value.", "zero_point_term_to_add_eV": {"r²SCAN+rVV10": -0.09}}, {"quantity": "saddle's energy from the gas", "definition": "The energy of the saddle less that of the reactants apart. It's negative where the saddle lies below the gas's level.", "eV": {"r²SCAN+rVV10": -1.04, "HSE06-D3(BJ)": -1.16, "rev-vdW-DF2": -0.92, "RPBE": -0.12, "ωB97M-V on a cluster": -0.76}, "agreement": "The slab's 3 methods with dispersion agree on the sign, and span 0.24 eV, or 23% of r²SCAN+rVV10's value. RPBE, without dispersion, has the same sign as r²SCAN+rVV10."}, {"quantity": "reverse barrier", "definition": "The energy of the saddle less that of the path's end.", "eV": {"r²SCAN+rVV10": 1.59, "HSE06-D3(BJ)": 1.57, "rev-vdW-DF2": 1.49, "RPBE": 1.38, "ωB97M-V on a cluster": 1.94}, "agreement": "The slab's 3 methods with dispersion span 0.10 eV, or 6% of r²SCAN+rVV10's value.", "zero_point_term_to_add_eV": {"r²SCAN+rVV10": -0.05}}, {"quantity": "adsorption energy", "definition": "The energy of the path's start less that of the reactants apart. It's negative where the gas binds. In that state Si11–P159 formed already, though none of the step's bonds has parted. Only places near the reacting sites were searched.", "eV": {"r²SCAN+rVV10": -1.64, "HSE06-D3(BJ)": -1.83, "rev-vdW-DF2": -1.48, "RPBE": -0.59, "ωB97M-V on a cluster": -1.66}, "agreement": "The slab's 3 methods with dispersion agree on the sign, and span 0.35 eV, or 21% of r²SCAN+rVV10's value. RPBE, without dispersion, has the same sign as r²SCAN+rVV10."}, {"quantity": "reaction energy", "definition": "The energy of the path's end less that of the reactants apart. It's negative where the step releases energy. The product is the minimum in which this path ends, and may not be the lowest.", "eV": {"r²SCAN+rVV10": -2.63, "HSE06-D3(BJ)": -2.73, "rev-vdW-DF2": -2.41, "RPBE": -1.5, "ωB97M-V on a cluster": -2.7}, "agreement": "The slab's 3 methods with dispersion agree on the sign, and span 0.32 eV, or 12% of r²SCAN+rVV10's value. RPBE, without dispersion, has the same sign as r²SCAN+rVV10."}], "rate_constants": {"about": "log₁₀ of rates in s⁻¹ over one saddle at one site, by harmonic transition-state theory. Each takes its method's energies, and r²SCAN+rVV10's quantum vibrations of the atoms that the zero-point terms cover, with those under 50 cm⁻¹ raised to that. The spread is that of the methods with dispersion. It isn't the whole error, since tunnelling, other paths, anharmonic motion and the other atoms' entropy are left out. None is given where a barrier is too low for the theory, or from a molecule that the method binds by under 3kT. They haven't been checked against measurements, and aren't rates of growth or etching.", "tables": [{"of": "From the path's start over the saddle. The molecule can desorb instead, so this doesn't rank gases by how readily they react.", "rates": [{"celsius": 400, "log10_per_second": {"r²SCAN+rVV10": 9.1, "HSE06-D3(BJ)": 8.5, "rev-vdW-DF2": 9.3, "RPBE": 10.0, "ωB97M-V on a cluster": 6.8}, "spread_in_decades": 2.5}, {"celsius": 600, "log10_per_second": {"r²SCAN+rVV10": 10.0, "HSE06-D3(BJ)": 9.6, "rev-vdW-DF2": 10.1, "RPBE": 10.7, "ωB97M-V on a cluster": 8.2}, "spread_in_decades": 1.9}, {"celsius": 800, "log10_per_second": {"r²SCAN+rVV10": 10.6, "HSE06-D3(BJ)": 10.2, "rev-vdW-DF2": 10.7, "RPBE": 11.2, "ωB97M-V on a cluster": 9.1}, "spread_in_decades": 1.6}, {"celsius": 1000, "log10_per_second": {"r²SCAN+rVV10": 11.0, "HSE06-D3(BJ)": 10.7, "rev-vdW-DF2": 11.1, "RPBE": 11.5, "ωB97M-V on a cluster": 9.8}, "spread_in_decades": 1.3}]}, {"of": "Backwards from the path's end over the saddle.", "rates": [{"celsius": 400, "log10_per_second": {"r²SCAN+rVV10": 1.4, "HSE06-D3(BJ)": 1.6, "rev-vdW-DF2": 2.2, "RPBE": 3.0, "ωB97M-V on a cluster": -1.2}, "spread_in_decades": 3.4}, {"celsius": 600, "log10_per_second": {"r²SCAN+rVV10": 4.1, "HSE06-D3(BJ)": 4.2, "rev-vdW-DF2": 4.7, "RPBE": 5.3, "ωB97M-V on a cluster": 2.1}, "spread_in_decades": 2.6}, {"celsius": 800, "log10_per_second": {"r²SCAN+rVV10": 5.8, "HSE06-D3(BJ)": 5.9, "rev-vdW-DF2": 6.3, "RPBE": 6.8, "ωB97M-V on a cluster": 4.2}, "spread_in_decades": 2.1}, {"celsius": 1000, "log10_per_second": {"r²SCAN+rVV10": 7.0, "HSE06-D3(BJ)": 7.0, "rev-vdW-DF2": 7.4, "RPBE": 7.8, "ωB97M-V on a cluster": 5.6}, "spread_in_decades": 1.8}]}]}, "notes": ["HSE06-D3(BJ)'s values, and those on a cluster that build on them, are less sure, since the program warned of the surface before the step and the saddle (dispersion reference change)."], "states": {"about": "All of these are r²SCAN+rVV10's, unless a key names another method. An atom's number is its place in the cell, and a bonded neighbour is any atom within about 1.3 times the sum of the covalent radii, which at a saddle can be a mere contact. Energies count from the surface before the step, with any arriving gas far away. An imaginary wavenumber is from DFT's curvature along a direction that the optimiser's model gave, so its size is a lower limit. Stiff vibrations are the harmonic ones above 1300 cm⁻¹, of the atoms around the reacting bonds alone. Bader's charges are left out where their basins were doubtful, and on a slab with covalent bonds between like atoms, where their signs can mislead. Löwdin's are on another scale, and are too positive by the electrons that their orbitals miss, as their mean shows. A slab's gap and edges are those of the whole thin slab at its k-points, surface states and underside included, so they aren't the material's own. Those points omit Γ, so they can overstate even the slab's gap, and serve only to compare states. Where a molecule has no bound empty level, its LUMO is a state of its box. The dipole is the whole cell's, and is positive where its positive end is on top.", "in_order": [{"state": "the surface before the step", "is": "a minimum", "bonded_neighbours_Å": {"Si11": "Si12 2.30, Si23 2.38, Si27 2.38", "Si12": "Si11 2.30, Si28 2.33, Si24 2.33"}, "loewdin_charges_e": {"Si11": -0.14, "Si12": 0.22, "mean of all atoms": 0.04}, "gap_eV": {"r²SCAN+rVV10": 1.17, "HSE06-D3(BJ)": 1.56}, "band_edges_from_the_vacuum_eV": {"r²SCAN+rVV10": {"highest_filled": -5.15, "lowest_empty": -3.97}, "HSE06-D3(BJ)": {"highest_filled": -5.33, "lowest_empty": -3.77}}, "dipole_e_Å": 0.14}, {"state": "the arriving gas", "is": "a molecule of PC₄H₁₁", "lengths_Å": {"P159–H173": 1.42}, "stiff_vibrations_per_cm": [2367, 2375], "bonded_neighbours_Å": {"P159": "H174 1.42, H173 1.42, C160 1.88", "H173": "P159 1.42"}, "loewdin_charges_e": {"P159": 0.2, "H173": 0.01, "mean of all atoms": 0.03}, "homo_lumo_gap_eV": {"r²SCAN+rVV10": 5.8, "HSE06-D3(BJ)": 6.06}}, {"state": "the path's start", "is": "a minimum", "energy_eV": -1.64, "lengths_Å": {"P159–Si11": 2.28, "H173–Si12": 3.37, "P159–H173": 1.41}, "stiff_vibrations_per_cm": [2443, 2461], "bonded_neighbours_Å": {"Si11": "P159 2.28, Si23 2.36, Si27 2.36, Si12 2.42", "Si12": "Si28 2.38, Si24 2.38, Si11 2.42", "P159": "H173 1.41, H174 1.41, C160 1.85, Si11 2.28", "H173": "P159 1.41"}, "loewdin_charges_e": {"Si11": 0.1, "Si12": -0.27, "P159": 0.61, "H173": 0.05, "mean of all atoms": 0.04}, "gap_eV": {"r²SCAN+rVV10": 1.55, "HSE06-D3(BJ)": 1.96}, "dipole_e_Å": 0.94}, {"state": "the saddle", "is": "a saddle", "energy_eV": -1.04, "lengths_Å": {"P159–Si11": 2.27, "H173–Si12": 2.1, "P159–H173": 1.56}, "angles_deg": {"H173–P159–Si11": 87, "P159–H173–Si12": 113}, "imaginary_wavenumber_per_cm": 808, "stiff_vibrations_per_cm": [1569, 2419], "bonded_neighbours_Å": {"Si11": "P159 2.27, Si27 2.34, Si23 2.35, Si12 2.41", "Si12": "Si24 2.37, Si28 2.37, Si11 2.41", "P159": "H174 1.41, H173 1.56, C160 1.89, Si11 2.27", "H173": "P159 1.56"}, "loewdin_charges_e": {"Si11": 0.09, "Si12": -0.17, "P159": 0.41, "H173": 0.06, "mean of all atoms": 0.04}, "gap_eV": {"r²SCAN+rVV10": 1.61, "HSE06-D3(BJ)": 2.0}, "dipole_e_Å": 0.76}, {"state": "the path's end", "is": "a minimum", "energy_eV": -2.63, "lengths_Å": {"P159–Si11": 2.26, "H173–Si12": 1.49, "P159–H173": 3.21}, "stiff_vibrations_per_cm": [2154, 2348], "bonded_neighbours_Å": {"Si11": "P159 2.26, Si23 2.36, Si27 2.37, Si12 2.41", "Si12": "H173 1.49, Si28 2.34, Si24 2.34, Si11 2.41", "P159": "H174 1.42, C160 1.88, Si11 2.26", "H173": "Si12 1.49"}, "loewdin_charges_e": {"Si11": 0.1, "Si12": 0.15, "P159": 0.14, "H173": -0.05, "mean of all atoms": 0.04}, "gap_eV": {"r²SCAN+rVV10": 1.97, "HSE06-D3(BJ)": 2.43}, "dipole_e_Å": 0.36}]}, "structures": {"about": "Positions in Å of the reacting groups and the atoms that hold them, with the vacuum along +z. The slab is periodic in its plane, so two bonded atoms may be printed a cell apart. The minima and saddles are r²SCAN+rVV10's.", "the path's start": "Si11 8.67 7.69 14.81; Si12 11.04 7.69 15.25; Si23 7.82 5.75 13.77; Si24 11.42 5.84 13.79; Si27 7.82 9.63 13.77; Si28 11.42 9.53 13.79; P159 8.24 7.69 17.06; C160 6.58 7.69 17.87; C161 5.86 6.42 17.43; H162 4.87 6.39 17.89; H163 5.72 6.38 16.35; H164 6.40 5.52 17.73; C165 6.79 7.69 19.39; H166 5.81 7.69 19.88; H167 7.33 6.80 19.72; H168 7.33 8.57 19.73; C169 5.86 8.96 17.43; H170 6.40 9.86 17.74; H171 5.72 8.99 16.35; H172 4.86 8.99 17.89; H173 8.92 6.60 17.63; H174 8.92 8.78 17.63", "the saddle": "Si11 8.53 7.70 14.81; Si12 10.91 7.68 15.15; Si23 7.79 5.73 13.77; Si24 11.41 5.81 13.79; Si27 7.80 9.65 13.74; Si28 11.42 9.56 13.80; P159 8.52 7.72 17.08; C160 6.93 7.59 18.08; C161 6.21 6.30 17.69; H162 5.27 6.23 18.24; H163 5.97 6.29 16.62; H164 6.81 5.42 17.92; C165 7.29 7.58 19.57; H166 6.37 7.54 20.16; H167 7.90 6.72 19.83; H168 7.83 8.49 19.86; C169 6.09 8.82 17.73; H170 6.60 9.75 18.02; H171 5.87 8.87 16.66; H172 5.14 8.77 18.27; H173 10.01 7.25 17.00; H174 8.90 9.05 17.35", "the path's end": "Si11 8.46 7.68 15.03; Si12 10.87 7.69 14.94; Si23 7.81 5.77 13.79; Si24 11.43 5.75 13.75; Si27 7.80 9.60 13.81; Si28 11.43 9.62 13.74; P159 8.36 7.38 17.27; C160 6.59 7.61 17.87; C161 5.81 6.37 17.45; H162 4.80 6.40 17.85; H163 5.73 6.30 16.36; H164 6.29 5.46 17.81; C165 6.67 7.67 19.40; H166 5.66 7.76 19.82; H167 7.13 6.77 19.81; H168 7.25 8.53 19.74; C169 5.94 8.89 17.35; H170 6.52 9.77 17.63; H171 5.85 8.88 16.26; H172 4.94 9.00 17.76; H173 11.41 7.69 16.33; H174 8.86 8.67 17.58"}, "run_times": ["relaxations with the learned potential PET-MAD and D3(BJ) (158 atoms): 36 s on 8 vCPUs (Intel Xeon).", "search for the step's paths with the learned potential PET-MAD and D3(BJ) (174 atoms): 5,138 s on 16 vCPUs (AMD EPYC).", "r²SCAN+rVV10 relaxation in our DFT code, with the learned potential PET-MAD choosing the steps, 4 runs (158 to 174 atoms): 67 to 267 s each on 16 vCPUs (AMD EPYC, Intel Xeon).", "r²SCAN+rVV10 single point in our DFT code, with a search for lower electronic states, 7 runs (158 to 174 atoms): 122 to 379 s each on 16 vCPUs (AMD EPYC, Intel Xeon).", "r²SCAN+rVV10 relaxation of a molecule in our DFT code, with the learned potential PET-MAD choosing the steps (16 atoms): 19 s on 8 vCPUs (AMD EPYC).", "r²SCAN+rVV10 single point of a molecule in our DFT code, with a search for lower electronic states (16 atoms): 26 s on 8 vCPUs (AMD EPYC).", "r²SCAN+rVV10 search for saddles and their ends in our DFT code, with the learned potential PET-MAD choosing the steps (174 atoms): 1,944 s on 16 vCPUs (Intel Xeon).", "rev-vdW-DF2 single point of a molecule in our DFT code, with a search for lower electronic states (16 atoms): 16 s on 8 vCPUs (AMD EPYC).", "RPBE single point of a molecule in our DFT code, with a search for lower electronic states (16 atoms): 11 s on 8 vCPUs (AMD EPYC).", "HSE06-D3(BJ) single point of a molecule in our DFT code, with a search for lower electronic states (16 atoms): 23 s on 8 vCPUs (AMD EPYC).", "rev-vdW-DF2 single point in our DFT code, with a search for lower electronic states (158 atoms): 67 s on 16 vCPUs (AMD EPYC).", "RPBE single point in our DFT code, with a search for lower electronic states (158 atoms): 57 s on 16 vCPUs (AMD EPYC).", "HSE06-D3(BJ) single point in our DFT code, with a search for lower electronic states (158 atoms): 22 s on one H200.", "rev-vdW-DF2 single points on 3 structures in our DFT code, with a search for lower electronic states (174 atoms): 245 s on 16 vCPUs (AMD EPYC).", "RPBE single points on 3 structures in our DFT code, with a search for lower electronic states (174 atoms): 275 s on 16 vCPUs (AMD EPYC).", "HSE06-D3(BJ) single points on 3 structures in our DFT code, with a search for lower electronic states (174 atoms): 2,704 s on 16 vCPUs (AMD EPYC).", "r²SCAN+rVV10 force constants by finite differences in our DFT code, 4 runs (158 to 174 atoms): 352 to 2,228 s each on 16 vCPUs (AMD EPYC, AMD EPYC 9755).", "r²SCAN+rVV10 force constants by finite differences in our DFT code (16 atoms): 73 s on 8 vCPUs (AMD EPYC).", "single points of a molecule or a capped cluster in HSE06-D3(BJ), ωB97M-V, r²SCAN+rVV10, in a triple-zeta basis, in our DFT code, 5 runs (16 to 37 atoms): 13 to 208 s each on 8 vCPUs (AMD EPYC, Intel Xeon)."]}